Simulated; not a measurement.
{"series": "Core levels after adsorption of EtOH on the bare (110) faces of zinc-blende semiconductors", "what_changes": "the compound", "about": "These values are gathered from the members' own records, and the series may have further members that aren't given here. A pair of members is compared in the methods that have both. The methods disagree on it if two put it in opposite orders, each by more than any stated margin, and it's otherwise too close to tell if one is within that margin. Signs are counted likewise. A percentage is null where the mean size is within the margin. Agreement between methods doesn't show that they're right.", "quantities": [{"quantity": "O 1s binding energy from the clean face's vacuum level, in eV", "methods_and_checks": ["Plane-wave PAW DFT in VASP 6.6.1, as the difference of total energies with and without a core hole, corrected on a surface for the hole's periodic images. Each functional takes the same structure, which r²SCAN+rVV10 in our DFT code relaxed, mostly from a learned potential's proposal. Each element's binding energies are tied to one measured line, so the functionals' agreement on their size shows little, and it's their changes between members that test them. The runs have a frozen core, and on our test molecules r²SCAN's 2p shifts of Al, Si, P and S were on average 6 to 7% larger than all-electron PySCF's, by up to 0.6 eV, and some metals' were off by as large a share or more. A small shift whose initial- and final-state parts nearly cancel can be off by a larger one. A member with unlike atoms of an element gives the sort that its note names. Unless the quantity names an element, that atom can be of another element from one member to the next, as the one that binds comes first. Outside metals each face has its own zero, its vacuum level, so a change of binding energy between faces includes that of their potentials, and spectra wouldn't show it as it stands. Members can differ in their site and coverage, and their own records have the known errors."], "members": [{"member": "bare GaAs(110)", "note": "1s of O in EtOH, bonded to H and C, and to Ga of the surface; its sort is unchecked against measurements", "r²SCAN": 538.41, "HSE06": 538.4, "PBEsol": 538.36}, {"member": "bare InP(110)", "note": "1s of O in EtOH, bonded to H and C, and to In of the surface; its sort is unchecked against measurements", "r²SCAN": 538.06, "HSE06": 538.04, "PBEsol": 538.02}, {"member": "bare zinc-blende ZnS(110)", "note": "1s of O in EtOH, bonded to H and C, and to Zn of the surface; its sort is unchecked against measurements", "r²SCAN": 538.68, "HSE06": 538.66, "PBEsol": 538.65}], "agreement": {"margin": 0.1, "all methods": {"on_each_member's_sign": {"agree": 3, "disagree": 0}, "on_each_pair's_order": {"agree": 3, "disagree": 0}}, "HSE06 against r²SCAN": {"on_each_member's_sign": {"agree": 3, "disagree": 0}, "on_each_pair's_order": {"agree": 3, "disagree": 0}, "mean_difference": -0.0167, "mean_absolute_difference_as_percent_of_the_mean_size": 0.0, "mean_absolute_difference_in_changes_between_members_as_percent_of_their_mean_size": 1.6}, "PBEsol against r²SCAN": {"on_each_member's_sign": {"agree": 3, "disagree": 0}, "on_each_pair's_order": {"agree": 3, "disagree": 0}, "mean_difference": -0.04, "mean_absolute_difference_as_percent_of_the_mean_size": 0.0, "mean_absolute_difference_in_changes_between_members_as_percent_of_their_mean_size": 3.2}}}, {"quantity": "shift from free EtOH's O bonded to H and C, in eV", "methods_and_checks": ["Plane-wave PAW DFT in VASP 6.6.1, as the difference of total energies with and without a core hole, corrected on a surface for the hole's periodic images. Each functional takes the same structure, which r²SCAN+rVV10 in our DFT code relaxed, mostly from a learned potential's proposal. Each element's binding energies are tied to one measured line, so the functionals' agreement on their size shows little, and it's their changes between members that test them. The runs have a frozen core, and on our test molecules r²SCAN's 2p shifts of Al, Si, P and S were on average 6 to 7% larger than all-electron PySCF's, by up to 0.6 eV, and some metals' were off by as large a share or more. A small shift whose initial- and final-state parts nearly cancel can be off by a larger one. A member with unlike atoms of an element gives the sort that its note names. Unless the quantity names an element, that atom can be of another element from one member to the next, as the one that binds comes first. Outside metals each face has its own zero, its vacuum level, so a change of binding energy between faces includes that of their potentials, and spectra wouldn't show it as it stands. Members can differ in their site and coverage, and their own records have the known errors."], "members": [{"member": "bare GaAs(110)", "note": "1s of O in EtOH, bonded to H and C, and to Ga of the surface; counted from free EtOH's O bonded to H and C; its sort is unchecked against measurements", "r²SCAN": -0.36, "HSE06": -0.36, "PBEsol": -0.47}, {"member": "bare InP(110)", "note": "1s of O in EtOH, bonded to H and C, and to In of the surface; counted from free EtOH's O bonded to H and C; its sort is unchecked against measurements", "r²SCAN": -0.7, "HSE06": -0.72, "PBEsol": -0.81}, {"member": "bare zinc-blende ZnS(110)", "note": "1s of O in EtOH, bonded to H and C, and to Zn of the surface; counted from free EtOH's O bonded to H and C; its sort is unchecked against measurements", "r²SCAN": -0.09, "HSE06": -0.1, "PBEsol": -0.19}], "agreement": {"margin": 0.1, "all methods": {"on_each_member's_sign": {"agree": 2, "disagree": 0, "too_close_to_tell": 1}, "on_each_pair's_order": {"agree": 3, "disagree": 0}}, "HSE06 against r²SCAN": {"on_each_member's_sign": {"agree": 2, "disagree": 0, "too_close_to_tell": 1}, "on_each_pair's_order": {"agree": 3, "disagree": 0}, "mean_difference": -0.01, "mean_absolute_difference_as_percent_of_the_mean_size": 2.6, "mean_absolute_difference_in_changes_between_members_as_percent_of_their_mean_size": 3.3}, "PBEsol against r²SCAN": {"on_each_member's_sign": {"agree": 2, "disagree": 0, "too_close_to_tell": 1}, "on_each_pair's_order": {"agree": 3, "disagree": 0}, "mean_difference": -0.107, "mean_absolute_difference_as_percent_of_the_mean_size": 27.8, "mean_absolute_difference_in_changes_between_members_as_percent_of_their_mean_size": 1.6}}}, {"quantity": "C 1s binding energy from the clean face's vacuum level, in eV", "methods_and_checks": ["Plane-wave PAW DFT in VASP 6.6.1, as the difference of total energies with and without a core hole, corrected on a surface for the hole's periodic images. Each functional takes the same structure, which r²SCAN+rVV10 in our DFT code relaxed, mostly from a learned potential's proposal. Each element's binding energies are tied to one measured line, so the functionals' agreement on their size shows little, and it's their changes between members that test them. The runs have a frozen core, and on our test molecules r²SCAN's 2p shifts of Al, Si, P and S were on average 6 to 7% larger than all-electron PySCF's, by up to 0.6 eV, and some metals' were off by as large a share or more. A small shift whose initial- and final-state parts nearly cancel can be off by a larger one. A member with unlike atoms of an element gives the sort that its note names. Unless the quantity names an element, that atom can be of another element from one member to the next, as the one that binds comes first. Outside metals each face has its own zero, its vacuum level, so a change of binding energy between faces includes that of their potentials, and spectra wouldn't show it as it stands. Members can differ in their site and coverage, and their own records have the known errors."], "members": [{"member": "bare GaAs(110)", "note": "1s of C in EtOH, bonded to 2 H, O and C; its own record has a doubt; its sort is unchecked against measurements. Its energy was slow to settle, probably as electrons drifted into a level that the hole pulls down, so every functional's value may include some or all of that transfer.", "HSE06": 292.0, "PBEsol": 291.85}, {"member": "bare InP(110)", "note": "1s of C in EtOH, bonded to 2 H, O and C; its sort is unchecked against measurements", "r²SCAN": 291.79, "HSE06": 291.82, "PBEsol": 291.7}, {"member": "bare zinc-blende ZnS(110)", "note": "1s of C in EtOH, bonded to 2 H, O and C; its sort is unchecked against measurements", "r²SCAN": 292.03, "HSE06": 292.08}]}, {"quantity": "shift from free EtOH's C bonded to 2 H, O and C, in eV", "methods_and_checks": ["Plane-wave PAW DFT in VASP 6.6.1, as the difference of total energies with and without a core hole, corrected on a surface for the hole's periodic images. Each functional takes the same structure, which r²SCAN+rVV10 in our DFT code relaxed, mostly from a learned potential's proposal. Each element's binding energies are tied to one measured line, so the functionals' agreement on their size shows little, and it's their changes between members that test them. The runs have a frozen core, and on our test molecules r²SCAN's 2p shifts of Al, Si, P and S were on average 6 to 7% larger than all-electron PySCF's, by up to 0.6 eV, and some metals' were off by as large a share or more. A small shift whose initial- and final-state parts nearly cancel can be off by a larger one. A member with unlike atoms of an element gives the sort that its note names. Unless the quantity names an element, that atom can be of another element from one member to the next, as the one that binds comes first. Outside metals each face has its own zero, its vacuum level, so a change of binding energy between faces includes that of their potentials, and spectra wouldn't show it as it stands. Members can differ in their site and coverage, and their own records have the known errors."], "members": [{"member": "bare GaAs(110)", "note": "1s of C in EtOH, bonded to 2 H, O and C; counted from free EtOH's C bonded to 2 H, O and C; its own record has a doubt; its sort is unchecked against measurements. Its energy was slow to settle, probably as electrons drifted into a level that the hole pulls down, so every functional's value may include some or all of that transfer.", "HSE06": -0.38, "PBEsol": -0.51}, {"member": "bare InP(110)", "note": "1s of C in EtOH, bonded to 2 H, O and C; counted from free EtOH's C bonded to 2 H, O and C; its sort is unchecked against measurements", "r²SCAN": -0.55, "HSE06": -0.55, "PBEsol": -0.65}, {"member": "bare zinc-blende ZnS(110)", "note": "1s of C in EtOH, bonded to 2 H, O and C; counted from free EtOH's C bonded to 2 H, O and C; its sort is unchecked against measurements", "r²SCAN": -0.31, "HSE06": -0.3, "PBEsol": -0.41}]}, {"quantity": "shift from free EtOH's C bonded to 3 H and C, in eV", "methods_and_checks": ["Plane-wave PAW DFT in VASP 6.6.1, as the difference of total energies with and without a core hole, corrected on a surface for the hole's periodic images. Each functional takes the same structure, which r²SCAN+rVV10 in our DFT code relaxed, mostly from a learned potential's proposal. Each element's binding energies are tied to one measured line, so the functionals' agreement on their size shows little, and it's their changes between members that test them. The runs have a frozen core, and on our test molecules r²SCAN's 2p shifts of Al, Si, P and S were on average 6 to 7% larger than all-electron PySCF's, by up to 0.6 eV, and some metals' were off by as large a share or more. A small shift whose initial- and final-state parts nearly cancel can be off by a larger one. A member with unlike atoms of an element gives the sort that its note names. Unless the quantity names an element, that atom can be of another element from one member to the next, as the one that binds comes first. Outside metals each face has its own zero, its vacuum level, so a change of binding energy between faces includes that of their potentials, and spectra wouldn't show it as it stands. Members can differ in their site and coverage, and their own records have the known errors."], "members": [{"member": "bare GaAs(110)", "note": "1s of C in EtOH, bonded to 3 H and C; counted from free EtOH's C bonded to 3 H and C; its sort is unchecked against measurements", "r²SCAN": -0.3, "HSE06": -0.32}, {"member": "bare InP(110)", "note": "1s of C in EtOH, bonded to 3 H and C; counted from free EtOH's C bonded to 3 H and C; its sort is unchecked against measurements", "r²SCAN": -0.48, "HSE06": -0.51, "PBEsol": -0.57}, {"member": "bare zinc-blende ZnS(110)", "note": "1s of C in EtOH, bonded to 3 H and C; counted from free EtOH's C bonded to 3 H and C; its sort is unchecked against measurements", "r²SCAN": -0.09, "HSE06": -0.1, "PBEsol": -0.17}]}, {"quantity": "shift from the substrate's own line, of a surface atom that the species has changed, in eV", "methods_and_checks": ["Plane-wave PAW DFT in VASP 6.6.1, as the difference of total energies with and without a core hole, corrected on a surface for the hole's periodic images. Each functional takes the same structure, which r²SCAN+rVV10 in our DFT code relaxed, mostly from a learned potential's proposal. Each element's binding energies are tied to one measured line, so the functionals' agreement on their size shows little, and it's their changes between members that test them. The runs have a frozen core, and on our test molecules r²SCAN's 2p shifts of Al, Si, P and S were on average 6 to 7% larger than all-electron PySCF's, by up to 0.6 eV, and some metals' were off by as large a share or more. A small shift whose initial- and final-state parts nearly cancel can be off by a larger one. A member with unlike atoms of an element gives the sort that its note names. Unless the quantity names an element, that atom can be of another element from one member to the next, as the one that binds comes first. Outside metals each face has its own zero, its vacuum level, so a change of binding energy between faces includes that of their potentials, and spectra wouldn't show it as it stands. Members can differ in their site and coverage, and their own records have the known errors."], "members": [{"member": "bare GaAs(110)", "note": "2p3/2 of surface Ga bonded to 3 As, and to O of the species; its sort is unchecked against measurements", "r²SCAN": 0.18, "HSE06": 0.19, "PBEsol": 0.16}, {"member": "bare InP(110)", "note": "3d5/2 of surface In bonded to 3 P, and to O of the species; its sort is unchecked against measurements", "r²SCAN": 0.11, "HSE06": 0.11, "PBEsol": 0.09}, {"member": "bare zinc-blende ZnS(110)", "note": "2p3/2 of surface Zn bonded to 3 S, and to O of the species; its sort is unchecked against measurements", "r²SCAN": -0.21, "HSE06": -0.2, "PBEsol": -0.18}], "agreement": {"margin": 0.1, "all methods": {"on_each_member's_sign": {"agree": 2, "disagree": 0, "too_close_to_tell": 1}, "on_each_pair's_order": {"agree": 2, "disagree": 0, "too_close_to_tell": 1}}, "HSE06 against r²SCAN": {"on_each_member's_sign": {"agree": 3, "disagree": 0}, "on_each_pair's_order": {"agree": 2, "disagree": 0, "too_close_to_tell": 1}, "mean_difference": 0.00667, "mean_absolute_difference_as_percent_of_the_mean_size": 4.0, "mean_absolute_difference_in_changes_between_members_as_percent_of_their_mean_size": 2.6}, "PBEsol against r²SCAN": {"on_each_member's_sign": {"agree": 2, "disagree": 0, "too_close_to_tell": 1}, "on_each_pair's_order": {"agree": 2, "disagree": 0, "too_close_to_tell": 1}, "mean_difference": -0.00333, "mean_absolute_difference_as_percent_of_the_mean_size": 14.0, "mean_absolute_difference_in_changes_between_members_as_percent_of_their_mean_size": 12.8}}}]}